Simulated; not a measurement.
{"formula": "WO3", "space_group": "Cmcm", "property": "electric field gradients and quadrupole couplings", "method": {"name": "r²SCAN", "program": "dft", "known_error": "In our tests on 74 crystals, 83 quadrupole couplings of various elements lay typically 10% from the measured ones, and within 25% four times in five, though small ones can be far off."}, "notes": ["The gradients are for atoms at rest. Vzz is the tensor's principal value of largest size. A coupling is the size of eQVzz/h, for the isotope's tabulated quadrupole moment Q (Stone, IAEA, INDC(NDS)-0833, 2021). A site's number counts its element's sites in the structure's order.", "Spin–orbit coupling is left out, which can move the gradients at and beside W. In our tests it moved some heavy elements' by next to nothing, and Bi's in Bi₂Se₃ by over half.", "We haven't compared a gradient at W with measurement, so the known error doesn't cover it.", "The remaining notes are on the crystal's structure and ground state.", "The gap in r²SCAN is typically 20 to 30% too narrow, by our tests.", "With spin–orbit coupling a gap in r²SCAN is usually too narrow, so it needn't be nearer the real one than the gap without."], "caution": "Some of these results are doubtful; see the notes after them.", "values": {"sites": {"W": {"Vzz_1e21_V_per_m2": -15.0, "asymmetry": 0.9}, "O1": {"Vzz_1e21_V_per_m2": 6.12, "asymmetry": 0.07, "Vzz_axis": "along c", "isotope": "17O", "quadrupole_coupling_size_MHz": 3.79, "highest_NQR_line_MHz": 1.14}, "O2": {"Vzz_1e21_V_per_m2": 2.77, "asymmetry": 0.45, "Vzz_axis": "towards a neighbouring W", "isotope": "17O", "quadrupole_coupling_size_MHz": 1.72, "highest_NQR_line_MHz": 0.497}}}, "structure": {"cell": {"a": 5.469, "b": 5.505, "c": 7.431}, "sites": [["W", "4c", 0, 0.0637, 0.25], ["O", "4a", 0, 0, 0], ["O", "8g", 0.2526, 0.7699, 0.25]], "relaxed_in": "r²SCAN", "starting_structure": "a calculated one from the Materials Project"}, "ground_state": {"method": "r²SCAN", "program": "dft", "energy_above_hull_meV_per_atom": 0, "magnetic_order": "none"}, "notes_on_the_results": {"notes": ["By Löwdin's projections, O1's p orbital along the axis of Vzz holds 1.54 electrons, and the two across it 1.68 each on average; O2's p orbital along the axis of Vzz holds 1.57 electrons, and the two across it 1.63 each on average. These counts move charge from anions to cations, so they compare only between sites with like neighbours, and to about 0.03 electron. In our tests an imbalance of under 0.2 electron followed the gradient poorly.", "Where the asymmetry is near 1, Vzz's sign and axis say little."]}, "run_times": {"this_property": ["r²SCAN single point with electric field gradients (8 atoms, 392 k-points): 8 s on 4 vCPUs (AMD EPYC).", "r²SCAN single point (8 atoms, 392 k-points): 9 s on 4 vCPUs (AMD EPYC).", "Together these used 68 vCPU-seconds."]}}